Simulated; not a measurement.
{"reaction": "Rh(thd)(cod) + NH3 → Rh(NH2)(cod) + Hthd", "what": "Exchange of thd in (1,5-cyclooctadiene)(2,2,6,6-tetramethyl-3,5-heptanedionato)rhodium with NH3, in the gas", "ligands": {"thd": "2,2,6,6-tetramethyl-3,5-heptanedionato", "cod": "1,5-cyclooctadiene", "NH2": "amido"}, "about": "Each species is calculated as one uncharged molecule in vacuum, in its lowest form found, whatever its form in a real solid, liquid or vapour. Molecules are chosen to fill series, and some have never been made.", "series": ["Exchange of X in Rh(cod)X with NH3, in the gas"], "method": {"program": "The DFT code, in Gaussian basis sets, with all electrons and scalar relativity (X2C).", "structures": "Shapes, conformers and spins were searched with the learned potential OrbMol-v2. The lowest few of each spin were then relaxed in PBE0-D3(BJ), which also gave the harmonic vibrations. That used x2c-TZVPPall on C and H, and the energies' basis on other atoms.", "energies": "Single points on those structures, each with a search for lower electronic states, in x2c-TZVPPall (quadruple zeta from K on) with added diffuse functions, and with no counterpoise correction. Open shells are unrestricted, and so is a singlet where that lowers it. Each species has the spin that is lowest in ωB97M-V, which is the main method. ωB97M(2) is a double hybrid. Its second-order term can fail badly for a partly filled d shell, above all in the first row.", "thermal_terms": "An ideal gas at 1 bar, of rigid rotors with PBE0-D3(BJ)'s unscaled harmonic vibrations. The entropy of modes under about 100 cm⁻¹ is damped by Grimme's formula. Only one conformer counts, so entropies and free energies of floppy molecules are rough. All the methods share these terms, and the spin–orbit shift.", "charges_and_bond_orders": "Intrinsic charges and spin populations come from the DFT code's own form of intrinsic atomic orbitals, and bond orders are Wiberg–Mayer indices in similar orbitals.", "spin_orbit_coupling": "Its shift is that of self-consistent two-component PBE0, in a triple-zeta basis with spin–orbit core potentials on heavy atoms. A light degenerate radical has its first-order lowering instead, and a free F, Cl or Br atom has its hydride's shift plus that lowering (an atom's from the DFT code's built-in PBE atom)."}, "check_against_measurements": "This reaction counts as unchecked, as the check had too few cases like it. On 30 measured exchange enthalpies (nearly all the mean, per ligand, of replacing all of a centre's halides, methyls or hydrides with HF or water), ωB97M-V is off by a mean of 5 kJ/mol (11%), and passes the marks that were set beforehand.", "check_of_the_search": "Of 139 random reactions that were searched again, with 2.5 times the effort and other random starts, 0 of 263 species and 2 of 32 saddles came out over 4 kJ/mol lower. The largest fall in a barrier was 41 kJ/mol (13%). The reaction enthalpies moved by a mean of 0.1 kJ/mol (0.04%). That leaves out 1 whose repeat hadn't ended.", "products_less_reactants": {"enthalpy_at_298_K_kJ_per_mol": {"ωB97M-V": 181.4, "PBE0-D3(BJ)": 168.5, "r²SCAN-D4": 175.8, "ωB97M(2)": 190.0}, "agreement": "The 4 values agree on its sign. They span 21 kJ/mol, or 12% of ωB97M-V's.", "its_parts_kJ_per_mol": {"ωB97M-V electronic energy": 186.3, "spin–orbit shift": -0.1, "PBE0-D3(BJ) zero-point energy": -0.9, "heating to 298 K": -3.8}, "PBE0-D3(BJ)_entropy_at_298_K_J_per_mol_K": 61, "ωB97M-V_Gibbs_energy_at_1_bar_kJ_per_mol": {"298 K": 163, "500 K": 149, "700 K": 134}, "D3(BJ)_dispersion's_part_of_PBE0's_value_kJ_per_mol": 15.1}, "barrier": {"path": "One step, in the reactant's spin, in which one molecule of the co-reactant binds to the centre, and passes a hydrogen to the leaving ligand's donor atom. No other mechanism was searched, and one may be faster. Any complex of the two reactants isn't calculated here. Where a Lewis acid meets a base such as NH3 or H2O, the barrier from their complex can be higher by 100 kJ/mol or more.", "no_result": "In 32 tries the learned potential OrbMol-v2 found no saddle point that joins these reactants and products. That doesn't show that there is none."}, "species": [{"species": "Rh(thd)(cod)", "name": "(1,5-cyclooctadiene)(2,2,6,6-tetramethyl-3,5-heptanedionato)rhodium", "formula": "C19H31O2Rh", "spin": "singlet", "spins_tried": ["singlet", "triplet"], "starts_relaxed": {"by the learned potential": 58, "by DFT, until clearly higher": 4}, "in_PBE0-D3(BJ)": {"bonds_to_the_centre": [{"ligand": "thd", "count": 1, "binds": "by 2 of its 2 possible donor atoms", "distances_Å": {"Rh–O": [2.032, 2.032]}, "sum_of_those_bonds'_orders": 0.69, "ligand's_intrinsic_charge_e": -0.52}, {"ligand": "cod", "count": 1, "binds": "by 4 of its 4 possible donor atoms", "distances_Å": {"Rh–C": [2.087, 2.088, 2.102, 2.103]}, "sum_of_those_bonds'_orders": 2.06, "ligand's_intrinsic_charge_e": -0.15}], "angles_degrees": {"O–Rh–O": [90], "O–Rh–cod": [135]}, "centre's_charge_e": {"intrinsic": 0.67, "Bader": 0.7}, "dipole_moment_D": 0.44, "highest_filled_level_eV": -5.79, "orbital_gap_eV": 4.8, "zero_point_energy_kJ_per_mol": 1225.0, "entropy_at_298_K_J_per_mol_K": 659, "strongest_harmonic_infrared_bands_[cm⁻¹,km/mol]": [[1468, 149], [1568, 452], [1629, 560], [3047, 160], [3122, 197]], "atoms_Å": "Rh 0.000 0.000 0.000; C 4.074 -2.594 2.670; C 2.736 -1.876 2.778; C 1.700 -2.831 3.379; C 2.892 -0.655 3.688; C 2.181 -1.388 1.438; O 1.080 -0.771 1.539; C 2.871 -1.636 0.248; C 2.466 -1.263 -1.037; C 3.330 -1.594 -2.255; C 3.692 -0.269 -2.933; C 2.482 -2.439 -3.209; C 4.609 -2.349 -1.920; O 1.399 -0.646 -1.325; H 4.397 -2.903 3.666; H 4.006 -3.492 2.052; H 4.850 -1.947 2.257; H 0.735 -2.336 3.483; H 2.031 -3.165 4.365; H 1.569 -3.713 2.748; H 3.231 -0.971 4.678; H 1.944 -0.130 3.795; H 3.629 0.043 3.284; H 3.803 -2.166 0.328; H 4.266 -0.462 -3.842; H 2.793 0.286 -3.199; H 4.300 0.355 -2.274; H 2.212 -3.393 -2.750; H 3.047 -2.649 -4.120; H 1.566 -1.915 -3.477; H 5.163 -2.544 -2.841; H 4.402 -3.312 -1.450; H 5.261 -1.773 -1.259; C -1.687 2.441 0.618; C -1.046 2.672 -0.754; C -0.640 1.386 -1.424; C -1.431 0.236 -1.521; C -2.853 0.146 -1.009; C -2.907 -0.419 0.413; C -1.690 -0.057 1.223; C -1.117 1.216 1.302; H -1.522 3.316 1.248; H -2.770 2.338 0.526; H -0.143 3.273 -0.628; H -1.713 3.254 -1.402; H 0.178 1.478 -2.134; H -1.159 -0.480 -2.292; H -3.321 1.131 -1.051; H -3.437 -0.491 -1.676; H -2.952 -1.510 0.362; H -3.824 -0.100 0.925; H -1.450 -0.752 2.024; H -0.469 1.408 2.152"}}, {"species": "NH3", "name": "ammonia", "formula": "H3N", "smiles": "N", "spin": "singlet"}, {"species": "Rh(NH2)(cod)", "name": "amido(1,5-cyclooctadiene)rhodium", "formula": "C8H14NRh", "spin": "singlet", "spins_tried": ["singlet", "triplet"], "starts_relaxed": {"by the learned potential": 54, "by DFT, until clearly higher": 4}, "in_PBE0-D3(BJ)": {"bonds_to_the_centre": [{"ligand": "NH2", "count": 1, "distances_Å": {"Rh–N": 1.947}, "bond_order": 0.73, "relaxed_force_constant_N_per_m": 271, "ligand's_intrinsic_charge_e": -0.43}, {"ligand": "cod", "count": 1, "binds": "by 4 of its 4 possible donor atoms", "distances_Å": {"Rh–C": [2.034, 2.059, 2.123, 2.145]}, "sum_of_those_bonds'_orders": 2.16, "ligand's_intrinsic_charge_e": -0.2}], "angles_degrees": {"N–Rh–cod": [144]}, "centre's_charge_e": {"intrinsic": 0.63, "Bader": 0.56}, "dipole_moment_D": 1.82, "highest_filled_level_eV": -5.66, "orbital_gap_eV": 4.35, "zero_point_energy_kJ_per_mol": 546.1, "entropy_at_298_K_J_per_mol_K": 413, "strongest_harmonic_infrared_bands_[cm⁻¹,km/mol]": [[578, 49], [594, 61], [3017, 90], [3065, 73], [3102, 61]], "atoms_Å": "Rh 0.000 0.000 0.000; N -0.727 -1.490 1.021; H -0.201 -2.337 1.211; H -1.138 -1.213 1.909; C 2.021 -0.862 -1.938; C 1.608 0.500 -2.515; C 0.404 1.082 -1.808; C 0.511 1.935 -0.710; C 1.799 2.412 -0.088; C 2.751 1.256 0.222; C 1.993 -0.023 0.518; C 1.705 -1.003 -0.473; H 3.087 -1.049 -2.119; H 1.480 -1.653 -2.463; H 1.387 0.387 -3.578; H 2.439 1.206 -2.455; H -0.520 1.109 -2.379; H -0.358 2.559 -0.495; H 1.543 2.920 0.845; H 2.289 3.163 -0.719; H 3.438 1.085 -0.610; H 3.376 1.515 1.079; H 2.080 -0.389 1.538; H 1.625 -2.033 -0.133"}}, {"species": "Hthd", "name": "2,2,6,6-tetramethyl-3,5-heptanedione (enol)", "formula": "C11H20O2", "smiles": "CC(C)(C)C(=O)/C=C(\\O)C(C)(C)C", "spin": "singlet"}], "run_times": ["search over shapes, conformers and spins, with the learned potential OrbMol-v2, 4 runs (4 to 53 atoms): 11 to 1,037 s each on 4 vCPUs (AMD EPYC).", "PBE0-D3(BJ) relaxations and vibrations, in the DFT code (53 atoms): 1,177 s on 32 vCPUs (AMD EPYC).", "single points in four functionals, with PBE0's charges and bond orders, in the DFT code (53 atoms): 732 s on 32 vCPUs (AMD EPYC).", "PBE0-D3(BJ) relaxations and vibrations, in the DFT code (4 atoms): 7 s on 4 vCPUs (AMD EPYC).", "single points in four functionals, with PBE0's charges and bond orders, in the DFT code (4 atoms): 15 s on 4 vCPUs (AMD EPYC).", "PBE0-D3(BJ) relaxations and vibrations, in the DFT code (24 atoms): 799 s on 8 vCPUs (AMD EPYC).", "single points in four functionals, with PBE0's charges and bond orders, in the DFT code (24 atoms): 567 s on 8 vCPUs (AMD EPYC).", "PBE0-D3(BJ) relaxations and vibrations, in the DFT code (33 atoms): 122 s on 16 vCPUs (AMD EPYC).", "single points in four functionals, with PBE0's charges and bond orders, in the DFT code (33 atoms): 116 s on 16 vCPUs (AMD EPYC).", "PBE0 single points without and with spin–orbit coupling, in the DFT code (53 atoms): 83 s on 16 vCPUs (AMD EPYC).", "PBE0 single points without and with spin–orbit coupling, in the DFT code (4 atoms): 3 s on 4 vCPUs (AMD EPYC).", "PBE0 single points without and with spin–orbit coupling, in the DFT code, 2 runs (24 to 33 atoms): 37 to 44 s each on 8 vCPUs (AMD EPYC).", "search for the saddle point, with the learned potential OrbMol-v2 (57 atoms): 3,788 s on 4 vCPUs (AMD EPYC)."]}